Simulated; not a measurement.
{"formula": "C10H22Cl4Se2Sn", "space_group": "C2/c", "property": "Bader charges", "method": {"name": "r²SCAN+rVV10, with Bader's analysis of the density", "program": "our DFT code", "known_error": "In our tests on over 100 crystals, our DFT code's and VASP's mean charges of an element differed by 0.01 e in the median, and by about 0.3 e at most, in perchlorates, where our DFT code's match a calculation with all the electrons."}, "notes": ["Sites are numbered by element in the order of the structure's list, and are given only where an element's atoms differ by 0.05 e or more.", "A Bader charge is not an oxidation state: in a salt it's usually smaller, and in an alloy it also counts how the atoms share the space.", "Our own script averages the atoms' charges, and gives any maximum of the density on a bond between two like atoms of a non-metal or metalloid to those atoms.", "The values leave out spin–orbit coupling.", "The remaining notes are on the crystal's structure and ground state.", "In a crystal of molecules, the gap in r²SCAN+rVV10 was typically 35 to 45% narrower than by G₀W₀ in our tests."], "values": {"mean_charges_e": {"Sn": 1.9, "C": -0.07, "H": 0.04, "Se": 0.2, "Cl": -0.62}, "charges_of_unlike_sites_e": {"C1": -0.19, "C2": -0.02, "C3": 0.03, "C4": 0.04, "C5": -0.18, "H1": 0.1, "H2": 0.0, "H3": 0.04, "H4": 0.1, "H5": -0.01, "H6": 0.02, "H7": 0.0, "H8": 0.02, "H9": 0.0, "H10": 0.08, "H11": 0.07}, "mean_basin_volumes_Å3": {"Sn": 13.8, "C": 9.1, "H": 6.5, "Se": 25.2, "Cl": 31.8}}, "structure": {"cell": {"a": 9.131, "b": 11.59, "c": 16.874, "beta": 101.06}, "sites": [["Sn", "4e", 0, 0.0622, 0.25], ["C", "8f", 0.0345, 0.2374, 0.7945], ["C", "8f", 0.1524, 0.4019, 0.9864], ["C", "8f", 0.1816, 0.4583, 0.3767], ["C", "8f", 0.232, 0.4902, 0.4653], ["C", "8f", 0.2383, 0.1435, 0.6519], ["H", "8f", -0.0004, 0.3154, 0.822], ["H", "8f", 0.0313, 0.4111, 0.9683], ["H", "8f", 0.0627, 0.4359, 0.3654], ["H", "8f", 0.1561, 0.2349, 0.8059], ["H", "8f", 0.1472, 0.0056, 0.0214], ["H", "8f", 0.1772, 0.3842, 0.0511], ["H", "8f", 0.1864, 0.3268, 0.9552], ["H", "8f", 0.1919, 0.4668, 0.8389], ["H", "8f", 0.2124, 0.4177, 0.5036], ["H", "8f", 0.2185, 0.336, 0.285], ["H", "8f", 0.2578, 0.2793, 0.3847], ["Se", "8f", 0.0234, 0.1105, 0.6414], ["Cl", "8f", 0.0537, 0.1989, 0.1519], ["Cl", "8f", 0.2365, 0.4557, 0.6848]], "relaxed_in": "r²SCAN+rVV10", "starting_structure": "a measured one from the Crystallography Open Database"}, "ground_state": {"method": "r²SCAN+rVV10", "program": "our DFT code", "energy_above_hull_meV_per_atom": 32, "magnetic_order": "none"}, "notes_on_the_results": {"notes": ["The basins leave out 3% of the cell, where the density is under 0.001 electrons per bohr³."]}, "run_times": {"this_property": ["Our DFT code, r²SCAN+rVV10 single point with Bader charges (78 atoms, 50 k-points): 21 s on 16 vCPUs (AMD EPYC)."]}}